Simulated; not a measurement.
{"formula": "SrCrF6", "space_group": "R-3", "property": "effective masses", "method": {"name": "r²SCAN+U without spin–orbit coupling or phonons, as the bare bands' conductivity masses, averaged over each edge's carriers at 300 K", "program": "The DFT code and BoltzTraP2 26.3.1"}, "notes": ["A carrier's mass is the harmonic mean over directions.", "The distance to the next band is the least at one k-point, among the states within 0.1 eV of the edge.", "A density-of-states mass is that of one band with both spins which would hold as many carriers.", "The moments are held in their order, which a real crystal may have lost at 300 K. Another order, even of nearly the same energy, can halve or double a heavy mass.", "These masses can depend strongly on the U, and with the same U two codes differed by a quarter in one of our tests. Real carriers in such a crystal may hop as small polarons, which are left out.", "Coordinates of k are in the reciprocal axes of the conventional cell.", "The remaining notes are on the crystal's structure and ground state.", "In our tests on five chlorides and bromides, the gap in r²SCAN with a U was up to 1.5 eV too narrow. We have tested no fluoride, whose gap may be several eV too narrow.", "r²SCAN+U can choose the wrong magnetic order, or give one to a crystal that really has none."], "caution": "Some of these results are doubtful; see the notes after them.", "structure": {"cell": {"a": 5.292, "c": 14.748}, "sites": [["Sr", "3a", 0, 0, 0], ["Cr", "3b", 0, 0, 0.5], ["F", "18f", 0.0227, 0.291, 0.4278]], "relaxed_in": "r²SCAN+U (U = 1 eV on Cr)", "starting_structure": "a calculated one from the Open Quantum Materials Database"}, "values": {"electron_mass_mₑ": 11, "electron_masses_by_direction_mₑ": {"in the ab plane": 10, "along c": 12}, "electron_density_of_states_mass_mₑ": 4.7, "effective_density_of_conduction_states_at_300_K_per_cm3": 2.5e+20, "conduction_bottom_at": "Γ", "distance_to_the_next_conduction_band_of_its_spin_eV": 2.87, "distance_to_the_conduction_bottom_of_the_other_spin_eV": 1.53, "hole_mass_mₑ": 12, "hole_masses_by_direction_mₑ": {"in the ab plane": 10, "along c": 16}, "hole_density_of_states_mass_mₑ": 12, "effective_density_of_valence_states_at_300_K_per_cm3": 1e+21, "valence_top_at": "zone-boundary point k = (0.5, 0, 0.5)", "distance_to_the_next_valence_band_of_its_spin_eV": 0.0, "distance_to_the_valence_top_of_the_other_spin_eV": 1.6}, "ground_state": {"method": "r²SCAN+U", "program": "dft", "energy_above_hull_meV_per_atom": 31, "magnetic_order": "ferromagnetic", "kind_of_order_is_decided_in_this_method": false}, "notes_on_the_results": {"notes": ["The gap of these bands, 1.12 eV, is well under HSE06's, 3.22, but HSE06 can overstate the gaps of such compounds, so either may be the nearer.", "The remaining notes are on the crystal's structure and ground state.", "The crystal's relaxation began in space group P-1 with 8 atoms in the primitive cell, and ended within 0.03 Å of the higher symmetry of space group R-3.", "The crystal lies 31 meV per atom above another structure of this formula, one from the Materials Project in space group C2/m.", "The magnetic order is undecided, since the lowest states are too close to rank with confidence.", "The gap depends on the order: in r²SCAN+U and on the same k-points, another state, with opposed spins and no net moment, has a gap that is 0.09 eV wider."], "on_the_method": {"known_error": "We have no test on magnets or on bands as narrow as its electrons' and holes', whose masses depend strongly on the functional and the U, and whose real carriers often hop as small polarons."}}, "run_times": {"this_property": ["r²SCAN+U single point with band energies, 4 runs (8 atoms, 392 k-points, spin-polarised): from 17 s (bands at 304 k-points) to 24 s (bands at 320 k-points) on 16 vCPUs, summing to 82 s.", "BoltzTraP2, band interpolation and Boltzmann transport (8 atoms, 3 bands, 490 irreducible k-points): 5 s on 4 vCPUs (AMD EPYC).", "Together these used 22 vCPU-minutes."]}}